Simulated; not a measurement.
{"formula": "NbV3Ru2", "space_group": "Cmmm", "property": "plasma frequency and Fermi velocity", "method": {"name": "r²SCAN", "program": "The DFT code and BoltzTraP2 26.3.1", "known_error": "In our tests on 28 metals, its plasma frequencies missed the measured ones by 13% in the median and were mostly too high, most of all in the magnets Fe and FeSn, at 1.7 and 2.6 times the measured."}, "notes": ["BoltzTraP2 interpolated the bands from 946 irreducible k-points. The sums over the Fermi surface are at 300 K, without spin–orbit coupling. The plasma frequency is Drude's, unscreened. All electrons are taken to have one mean free path λ, which isn't calculated. Correlations that make electrons heavier are left out."], "structure": {"cell": {"a": 4.29, "b": 12.955, "c": 3.017}, "sites": [["Nb", "2a", 0, 0, 0], ["V", "2c", 0.5, 0, 0.5], ["V", "4j", 0, 0.1688, 0.5], ["Ru", "4i", 0, 0.3303, 0]], "relaxed_in": "r²SCAN", "starting_structure": "a calculated one from the Alexandria database"}, "values": {"plasma_frequency_eV": 4.54, "rms_fermi_velocity_1e5_m_per_s": 4.43, "resistivity_times_mean_free_path_1e-16_ohm_m2": 12.3, "lowest_plasma_frequency_eV": 4.03, "highest_plasma_frequency_eV": 4.8, "resistivity_times_mean_free_path_along_best_axis_1e-16_ohm_m2": 11.0, "resistivity_times_mean_free_path_along_worst_axis_1e-16_ohm_m2": 16.2}, "ground_state": {"method": "r²SCAN", "program": "dft", "energy_above_hull_meV_per_atom": 58, "magnetic_order": "none"}, "notes_on_the_results": {"notes": ["The plasma frequency is 4.80 eV along a, 4.73 along c and 4.03 along b, with a root mean square of 4.54. On their own k-mesh, these sums have 0.56 states per eV and atom at the Fermi level.", "The resistivity times λ is 11.0 × 10⁻¹⁶ Ω m² along a, 11.0 along c and 16.2 along b, with a harmonic mean of 12.3."]}, "run_times": {"this_property": ["r²SCAN single point with band energies, 4 runs (6 atoms, 486 k-points): from 17 s (bands at 156 k-points) to 28 s (bands at 320 k-points) on 4 vCPUs (AMD EPYC), summing to 96 s.", "r²SCAN single point with band energies (6 atoms, 486 k-points, bands at 946 k-points): 11 s on 16 vCPUs (AMD EPYC).", "BoltzTraP2, band interpolation and Boltzmann transport, 3 runs (6 atoms, 9 bands): from 9 s (384 irreducible k-points) to 14 s (946 irreducible k-points) on 4 vCPUs (AMD EPYC), summing to 33 s.", "Together these used 12 vCPU-minutes."]}}